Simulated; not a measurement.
{"formula": "Sr2FeSnO6", "space_group": "P4/mmm", "property": "plasma frequency and Fermi velocity", "method": {"name": "r²SCAN+U (U = 2.5 eV on Fe)", "program": "The DFT code and BoltzTraP2 26.3.1", "known_error": "In our tests on 28 metals, its plasma frequencies missed the measured ones by 13% in the median and were mostly too high, most of all in the magnets Fe and FeSn, at 1.7 and 2.6 times the measured."}, "notes": ["BoltzTraP2 interpolated the bands from 1014 irreducible k-points. The sums over the Fermi surface are at 300 K, without spin–orbit coupling. The plasma frequency is Drude's, unscreened. All electrons are taken to have one mean free path λ, which isn't calculated. Correlations that make electrons heavier are left out.", "These figures depend on the U, and this method can leave a real Mott insulator metallic.", "These are the figures of the magnetic order that is given, and can change much with that order.", "The remaining notes are on the crystal's structure and ground state.", "r²SCAN+U can choose the wrong magnetic order, or give one to a crystal that really has none."], "caution": "The crystal's structure or ground state is in some doubt; see the notes after the results.", "values": {"plasma_frequency_eV": 2.15, "rms_fermi_velocity_1e5_m_per_s": 5.68, "resistivity_times_mean_free_path_1e-16_ohm_m2": 61.8, "lowest_plasma_frequency_eV": 0.44, "highest_plasma_frequency_eV": 2.61, "resistivity_times_mean_free_path_along_best_axis_1e-16_ohm_m2": 41.9, "resistivity_times_mean_free_path_along_worst_axis_1e-16_ohm_m2": null, "spin_polarisation_of_current_percent": 100}, "structure": {"cell": {"a": 3.98, "c": 7.866}, "sites": [["Sr", "2g", 0, 0, 0.2345], ["Fe", "1c", 0.5, 0.5, 0], ["Sn", "1d", 0.5, 0.5, 0.5], ["O", "2e", 0, 0.5, 0.5], ["O", "2f", 0, 0.5, 0], ["O", "2h", 0.5, 0.5, 0.2382]], "relaxed_in": "r²SCAN+U (U = 2.5 eV on Fe)", "starting_structure": "a calculated one from the Materials Project"}, "ground_state": {"method": "r²SCAN+U", "program": "dft", "energy_above_hull_meV_per_atom": 42, "magnetic_order": "ferromagnetic", "kind_of_order_is_decided_in_this_method": false}, "notes_on_the_results": {"notes": ["The plasma frequency is 2.61 eV in the ab plane and 0.44 along c, with a root mean square of 2.15.", "The resistivity times λ is 41.9 × 10⁻¹⁶ Ω m² in the ab plane and 1300 along c, with a harmonic mean of 61.8. A product of over 999 isn't given as a value, since it is only rough, and the k-mesh's noise can make it far too low.", "The mean plasma frequency is 2.15 eV for the majority spin and 0.00 eV for the minority spin, which add in squares. In these sums the two spins have 0.07 and 0.00 states per eV and atom. With one relaxation time, the current's spin polarisation is 100%, in favour of the majority spin.", "The remaining notes are on the crystal's structure and ground state.", "The magnetic order is undecided, since the lowest states are too close to rank with confidence.", "The Fe ions lie on a symmetry axis and, by a rough count from the net moment, may have their d level partly filled, and no run started from a Jahn–Teller distortion that alternates from ion to ion. So r²SCAN+U could have missed a gap that needs such a distortion, or an order of the orbitals or charges.", "The crystal comes out as a metal with its U, which suits insulators: a U favours moments, and an order of charges or orbitals that would open a gap can be missed."]}, "run_times": {"this_property": ["r²SCAN+U single point with band energies, 8 runs (10 atoms, 1,024 k-points, spin-polarised): from 15 s (bands at 165 k-points) to 44 s (bands at 320 k-points) on 16 vCPUs, summing to 3.7 min.", "BoltzTraP2, band interpolation and Boltzmann transport, 4 runs (10 atoms, 5 bands): from 4 s (72 irreducible k-points) to 10 s (1,014 irreducible k-points) on 4 vCPUs (AMD EPYC), summing to 26 s.", "Together these used 61 vCPU-minutes."]}}